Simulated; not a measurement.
{"series": "Al in place of the oxide's cation, in a stack of amorphous ZrO₂ between TiN(001) electrodes with 5.2 more O per nm², by its depth", "what_changes": "its depth", "about": "These values are gathered from the members' own records, and the series may have further members that aren't given here. A pair of members is compared in the methods that have both. The methods disagree on it if two put it in opposite orders, each by more than any stated margin, and it's otherwise too close to tell if one is within that margin. Signs are counted likewise. A percentage is null where the mean size is within the margin. Agreement between methods doesn't show that they're right.", "quantities": [{"quantity": "the formation energy at the electrode's Fermi level, with atoms from their elements, in eV", "methods_and_checks": ["Plane-wave PAW DFT, with waves that fade out about a cutoff of 510 eV and end at 561, a shifted 2×2×1 k-mesh and 0.2 eV of Gaussian smearing, extrapolated to none. The meta-GGA r²SCAN relaxed all the atoms, and so did the screened hybrid HSE06 for a defect that was put over 3.5 Å into the oxide. The other values, with the meta-GGA LAK's and the GGA PBEsol's, are single points on r²SCAN's structures. Each functional's last run had a search for lower electronic states, and a free spin unless a note says otherwise. A hybrid gives the oxide the widest gap of these, and is the least suited to the metal. Against 10 measured barriers for electrons, in stacks with stoichiometric interfaces, HSE06 was 1.34 eV off on average (42% of their size), mostly too low. That failed our check, as it did no better between like cases than predicting no change. Against 8 measured barriers for electrons, in stacks with oxidised interfaces, HSE06 was 0.80 eV off on average (25% of their size), mostly too low. That failed our check, as it did no better between like cases than predicting no change. A defect's shift of the barrier had the measured sign in 9 of 9 cases in HSE06, as a median over sites, though 7 of those medians were under 0.1 eV. No formation energy or size of a shift was checked. The members also differ in their sites' own bonding. The cell is neutral, so any charge on the defect comes from the electrodes, whose Fermi level sets it. Every value is for this cell's 8.6 × 10¹³ defects per cm², with no correction to a lone defect. Inside the oxide that density favours smaller charges, lowers a positive defect's levels and raises a negative one's. No value has vibrations or temperature."], "members": [{"member": "2.5 Å from the electrode's outer plane at interface 1, where Zr203 had six O and one N", "note": "In r²SCAN the bonding also changed over 5 Å from the defect (Zr140–O268), which is particular to this model, and the bands' shifts include that dipole.", "HSE06": 2.24, "LAK": 2.06, "r²SCAN": 2.22, "PBEsol": 2.37}, {"member": "8.4 Å from the electrode's outer plane at interface 1, in the amorphous ZrO₂, where Zr135 had six O", "note": "Its charge state is −1 in HSE06, LAK and r²SCAN. In r²SCAN the bonding also changed over 5 Å from the defect (O146–Zr238), which is particular to this model, and the bands' shifts include that dipole.", "HSE06": 1.77, "LAK": 2.03, "r²SCAN": 2.01}], "agreement": {"margin": 0.05, "all methods": {"on_each_member's_sign": {"agree": 2, "disagree": 0}, "on_each_pair's_order": {"agree": 0, "disagree": 0, "too_close_to_tell": 1}}, "LAK against HSE06": {"on_each_member's_sign": {"agree": 2, "disagree": 0}, "on_each_pair's_order": {"agree": 0, "disagree": 0, "too_close_to_tell": 1}, "mean_difference": 0.04, "mean_absolute_difference_as_percent_of_the_mean_size": 11.0, "mean_absolute_difference_in_changes_between_members_as_percent_of_their_mean_size": 93.6}, "r²SCAN against HSE06": {"on_each_member's_sign": {"agree": 2, "disagree": 0}, "on_each_pair's_order": {"agree": 1, "disagree": 0}, "mean_difference": 0.11, "mean_absolute_difference_as_percent_of_the_mean_size": 6.5, "mean_absolute_difference_in_changes_between_members_as_percent_of_their_mean_size": 55.3}}}]}